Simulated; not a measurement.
{"formula": "ZnMn11O16", "space_group": "C222", "property": "electric field gradients and quadrupole couplings", "method": {"name": "r²SCAN+U (U = 1.7 eV on Mn)", "program": "dft", "known_error": "In our tests on 74 crystals, none a known magnet or with a U, 83 quadrupole couplings lay typically 10% from the measured ones, but small ones can be far off, and in four salts with nearly degenerate d orbitals Fe's Mössbauer splittings were mostly 1.6 to 3 times too large."}, "notes": ["The gradients are for atoms at rest. Vzz is the tensor's principal value of largest size. A coupling is the size of eQVzz/h, for the isotope's tabulated quadrupole moment Q (Stone, IAEA, INDC(NDS)-0833, 2021). A site's number counts its element's sites in the structure's order.", "The remaining notes are on the crystal's structure and ground state.", "In our tests on oxides, the gap in r²SCAN with a U missed measured ones by 0.5 eV on average, and was about as often too wide as too narrow.", "r²SCAN+U can choose the wrong magnetic order, or give one to a crystal that really has none."], "caution": "Some of these results are doubtful; see the notes after them.", "values": {"sites": {"Zn": {"Vzz_1e21_V_per_m2": -1.45, "asymmetry": 0.11, "isotope": "67Zn", "quadrupole_coupling_size_MHz": 4.29, "highest_NQR_line_MHz": 1.28}, "Mn1": {"Vzz_1e21_V_per_m2": -1.52, "asymmetry": 0.39, "Vzz_axis": "at 48° to its shortest bond (to O)", "isotope": "55Mn", "quadrupole_coupling_size_MHz": 12.1, "highest_NQR_line_MHz": 3.53}, "Mn2": {"Vzz_1e21_V_per_m2": -1.7, "asymmetry": 0.23, "Vzz_axis": "at 47° to its shortest bond (to O)", "isotope": "55Mn", "quadrupole_coupling_size_MHz": 13.6, "highest_NQR_line_MHz": 4.03}, "Mn3": {"Vzz_1e21_V_per_m2": 2.08, "asymmetry": 0.69, "isotope": "55Mn", "quadrupole_coupling_size_MHz": 16.6, "highest_NQR_line_MHz": 4.62}, "Mn4": {"Vzz_1e21_V_per_m2": -1.92, "asymmetry": 0.88, "isotope": "55Mn", "quadrupole_coupling_size_MHz": 15.3, "highest_NQR_line_MHz": 4.13}, "O1": {"Vzz_1e21_V_per_m2": -2.9, "asymmetry": 0.32, "isotope": "17O", "quadrupole_coupling_size_MHz": 1.79, "highest_NQR_line_MHz": 0.527}, "O2": {"Vzz_1e21_V_per_m2": -2.91, "asymmetry": 0.33, "isotope": "17O", "quadrupole_coupling_size_MHz": 1.8, "highest_NQR_line_MHz": 0.53}, "O3": {"Vzz_1e21_V_per_m2": -3.62, "asymmetry": 0.5, "isotope": "17O", "quadrupole_coupling_size_MHz": 2.24, "highest_NQR_line_MHz": 0.643}, "O4": {"Vzz_1e21_V_per_m2": -2.91, "asymmetry": 0.31, "isotope": "17O", "quadrupole_coupling_size_MHz": 1.8, "highest_NQR_line_MHz": 0.531}}}, "structure": {"cell": {"a": 8.116, "b": 9.427, "c": 8.193}, "sites": [["Zn", "2a", 0, 0, 0], ["Mn", "2c", 0.5, 0, 0.5], ["Mn", "4k", 0.25, 0.25, 0.7502], ["Mn", "8l", 0.1239, 0.1241, 0.3731], ["Mn", "8l", 0.1264, 0.3757, 0.1234], ["O", "8l", 0.1107, 0.3832, 0.8884], ["O", "8l", 0.1123, 0.117, 0.6097], ["O", "8l", 0.1355, 0.1291, 0.1356], ["O", "8l", 0.1393, 0.3669, 0.359]], "relaxed_in": "r²SCAN+U (U = 1.7 eV on Mn)", "starting_structure": "a calculated one from the Materials Project"}, "ground_state": {"method": "r²SCAN+U", "program": "dft", "energy_above_hull_meV_per_atom": 0, "magnetic_order": "ferrimagnetic", "kind_of_order_is_decided_in_this_method": false}, "notes_on_the_results": {"notes": ["By Löwdin's projections, Mn2's d orbitals hold 5.22 electrons, and dxy + dx²−y² − (dxz + dyz)/2 − dz² is 0.00, with z along the axis of Vzz; Mn3's d orbitals hold 5.05 electrons, and dxy + dx²−y² − (dxz + dyz)/2 − dz² is +0.21, with z along the axis of Vzz; Mn4's d orbitals hold 5.05 electrons, and dxy + dx²−y² − (dxz + dyz)/2 − dz² is +0.16, with z along the axis of Vzz. These counts move charge from anions to cations, so they compare only between sites with like neighbours, and to about 0.03 electron. A positive imbalance makes Vzz more positive, but uneven p orbitals, which aren't counted, often outweigh it.", "The gradients are those of the magnetic state, whose order, uneven filling of the orbitals or slight distortion can give a site a gradient or an asymmetry that the structure's symmetry forbids. Where it makes a site's atoms differ, the largest is given. Vzz runs from +2.02 to +2.08 at Mn3, from −1.92 to −1.82 at Mn4, from −2.91 to −2.74 at O2 and from −2.91 to −2.76 at O4. An NQR line leaves out the hyperfine field of that order, which would split it.", "Where the asymmetry is near 1, Vzz's sign and axis say little.", "The remaining notes are on the crystal's structure and ground state.", "The magnetic order is undecided, since the lowest states are too close to rank with confidence.", "The gap depends on the order: in r²SCAN+U and on the same k-points, another state, with opposed spins and no net moment, has a gap that is 0.22 eV wider.", "In its magnetic order, a distortion shifts atoms by up to 0.02 Å, which is averaged out in the structure that is given.", "The electrons with a U may settle in several states, and this is the lowest that a search found in this cell."]}, "run_times": {"this_property": ["r²SCAN+U single point with electric field gradients (28 atoms, 128 k-points, spin-polarised): 1.7 min on 16 vCPUs (AMD EPYC).", "r²SCAN+U single point (28 atoms, 128 k-points, spin-polarised): 1.8 min on 16 vCPUs (AMD EPYC).", "Together these used 55 vCPU-minutes."]}}